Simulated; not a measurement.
{"formula": "Pd12CuB4", "space_group": "Im-3", "property": "Bader charges", "method": {"name": "r²SCAN, with Bader's analysis of the density", "program": "our DFT code", "known_error": "In our tests on over 100 crystals, our DFT code's and VASP's mean charges of an element differed by 0.01 e in the median, and by about 0.3 e at most, in perchlorates, where our DFT code's match a calculation with all the electrons."}, "notes": ["A Bader charge is not an oxidation state: in a salt it's usually smaller, and in an alloy it also counts how the atoms share the space.", "Our own script averages the atoms' charges, and gives any maximum of the density on a bond between two like atoms of a non-metal or metalloid to those atoms.", "Electrons between the atoms, as in an electride, count as an atom's unless the density has a maximum there."], "structure": {"cell": {"a": 7.74}, "sites": [["Pd", "24g", 0, 0.1747, 0.3153], ["Cu", "2a", 0, 0, 0], ["B", "8c", 0.25, 0.25, 0.25]], "relaxed_in": "r²SCAN", "starting_structure": "a calculated one from the Alexandria database"}, "values": {"mean_charges_e": {"Pd": -0.12, "Cu": 0.32, "B": 0.29}, "mean_basin_volumes_Å3": {"Pd": 16.3, "Cu": 11.8, "B": 6.0}}, "ground_state": {"method": "r²SCAN", "program": "our DFT code", "energy_above_hull_meV_per_atom": 68, "magnetic_order": "none"}, "run_times": {"this_property": ["Our DFT code, r²SCAN single point with Bader charges (17 atoms, 8×8×8 k-mesh): 47 s on 4 vCPUs (Intel Xeon)."]}}